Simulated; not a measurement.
{"formula": "Ti3Ru4Zn", "space_group": "P4/mmm", "property": "optical response and colour of a metal", "method": {"name": "r²SCAN", "program": "dft", "known_error": "In our tests on 21 metals, its reflectance near 633 nm missed the measured one by 4 percentage points in the median, but by 19 to 28 in copper, TiN and AuAl₂, and in an earlier test by 38 in VN."}, "notes": ["The spectrum is that of independent particles, without local fields or spin–orbit coupling. The free electrons' damping isn't calculated, but taken as 0.1 eV. The transitions between bands are smeared by 0.1 eV, and their lifetimes, which would smooth peaks and dips, are left out.", "A reflectance is a flat surface's at normal incidence, and the colour is that of its mirror reflection in daylight. They and ε are means over polarisations. The film is free-standing and has that mean ε, and the sunlight is AM1.5G. The sphere is far smaller than the wavelength, and a value for a range is a mean over photon energy.", "The lowest plasmon is taken as the first energy at which ε₁ rises through zero with an ε₂ under 2, or under 5 if that zero is sharp. The strongest peak of energy loss can lie far higher. Over 8 eV ε₁ often grazes zero, so the plasmon can be many eV wide, and another zero could have counted. Its energy hasn't been tested against measurement."], "values": {"unscreened_plasma_energy_of_free_electrons_eV": 4.91, "least_unscreened_plasma_energy_over_polarisations_eV": 4.83, "polarisation_of_plasmon_and_onset": "none, as they are those of the mean ε", "lowest_plasmon_eV": 11.42, "interband_onset_eV": null, "reflectance_percent": {"450 nm": 60, "550 nm": 57, "633 nm": 54, "650 nm": 54}, "permittivity_at_633_nm": {"ε1": 19, "ε2": 28}, "interband_ε2": {"0.5 eV": 32, "0.75 eV": 16, "1 eV": 11, "1.25 eV": 9.4, "1.5 eV": 17, "2 eV": 27, "3 eV": 29, "5 eV": 12}, "colour_CIELAB": {"L*": 80, "a*": -2, "b*": -3, "C*": 3}, "sunlight_absorbed_by_an_opaque_piece_percent": 44, "daylight_through_a_10_nm_film_percent": 12, "width_of_hyperbolic_range_eV": 0.0, "absorption_of_a_small_sphere_in_water_um2_per_um3": {"400 to 700 nm": 6.9, "700 to 1350 nm": 4.5}, "mean_interband_ε2_from_800_to_2500_nm": 15}, "structure": {"cell": {"a": 3.065, "c": 12.042}, "sites": [["Ti", "1a", 0, 0, 0], ["Ti", "2g", 0, 0, 0.2584], ["Ru", "2h", 0.5, 0.5, 0.1254], ["Ru", "2h", 0.5, 0.5, 0.3749], ["Zn", "1b", 0, 0, 0.5]], "relaxed_in": "r²SCAN", "starting_structure": "a calculated one from the Alexandria database"}, "ground_state": {"method": "r²SCAN", "program": "dft", "energy_above_hull_meV_per_atom": 8, "magnetic_order": "none"}, "notes_on_the_results": {"notes": ["The free electrons' plasma energy is 4.91 eV (5.0 across c and 4.8 along c). The mean ε₁ first rises through zero at 1.05 eV, but with an ε₂ of 12 that is too damped to count as a plasmon. The lowest zero that is sharp, or has little loss, is the plasmon at 11.42 eV.", "Up to 8 eV, the mean ε₂ of the transitions between bands has a local peak of 37 at 2.5 eV. It is already over 1 at 0.3 eV, the lowest energy that is looked at, so no onset is given. A clear window, in which it stays under 1 just above the plasmon, is looked for only where the plasmon lies under 5 eV.", "At 633 nm, depending on the polarisation, it reflects 55% across c and 52% along c, a contrast of 4 points by the unrounded values.", "Between 0.5 and 5 eV, a small sphere of it in water absorbs with its most prominent peak at 1.00 eV, where its cross-section for each volume is 8.1 μm² per μm³ and ε is −0.92 + 11i for the polarisation that absorbs most. By 5 eV that cross-section has risen further, to 40. The sphere's plasmon needs ε₁ near −3.5 and a small ε₂.", "From 2.84 eV to 3.28 eV, ε₁ is negative for one polarisation and positive for another, and that is the widest of several such stretches. But to count as hyperbolic it has to be larger in size than ε₂ in both, and no such range is 0.05 eV wide. Within that stretch it comes nearest at 3.12 eV, where ε is −2.9 + 26i across c and 4.2 + 30i along c."]}, "run_times": {"this_property": ["r²SCAN single point with independent-particle optics (8 atoms, 512 k-points, 128-point k-mesh for the optics, 128 bands, k·p interpolation between the k-points): 2.2 min on 4 vCPUs (Intel Xeon)."]}}